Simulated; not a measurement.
{"formula": "Mg3Ir4Ge4", "space_group": "Immm", "property": "Bader charges", "method": {"name": "r²SCAN, with Bader's analysis of the density", "program": "our DFT code", "known_error": "In our tests on over 100 crystals, our DFT code's and VASP's mean charges of an element differed by 0.01 e in the median, and by about 0.3 e at most, in perchlorates, where our DFT code's match a calculation with all the electrons."}, "notes": ["Sites are numbered by element in the order of the structure's list, and are given only where an element's atoms differ by 0.05 e or more.", "A Bader charge is not an oxidation state: in a salt it's usually smaller, and in an alloy it also counts how the atoms share the space.", "Our own script averages the atoms' charges, and gives any maximum of the density on a bond between two like atoms of a non-metal or metalloid to those atoms.", "Electrons between the atoms, as in an electride, count as an atom's unless the density has a maximum there.", "The values leave out spin–orbit coupling."], "values": {"mean_charges_e": {"Mg": 1.62, "Ir": -1.51, "Ge": 0.3}, "charges_of_unlike_sites_e": {"Ir1": -1.82, "Ir2": -1.2}, "mean_basin_volumes_Å3": {"Mg": 5.5, "Ir": 24.5, "Ge": 15.3}}, "structure": {"cell": {"a": 3.01, "b": 8.061, "c": 14.484}, "sites": [["Mg", "2a", 0, 0, 0], ["Mg", "4j", 0.5, 0, 0.4009], ["Ir", "4h", 0, 0.2244, 0.5], ["Ir", "4i", 0, 0, 0.2379], ["Ge", "8l", 0, 0.2871, 0.3351]], "relaxed_in": "r²SCAN", "starting_structure": "a calculated one from the Alexandria database"}, "ground_state": {"method": "r²SCAN", "program": "our DFT code", "energy_above_hull_meV_per_atom": 100, "magnetic_order": "none"}, "run_times": {"this_property": ["Our DFT code, r²SCAN single point with Bader charges (11 atoms, 480 k-points): 58 s on 4 vCPUs (Intel Xeon)."]}}